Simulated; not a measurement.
{"formula": "Tm2Au", "space_group": "Pnma", "property": "orbital make-up of the electronic states", "method": {"name": "r²SCAN, with Löwdin's projections of the states", "program": "our DFT code", "known_error": "In our tests on 61 crystals, our DFT code and VASP agreed within 0.05 eV on a centre and 1 point on a share nine times in ten, but another choice of orbitals often changes a share by 10 to 60% of itself, and typically moves a centre by 0.1 eV, or by 0.3 for an early metal's d and 0.7 for a metal's p."}, "notes": ["Our DFT code projects the states on free atoms' orbitals, made orthogonal by Löwdin's method, and our own script averages over energy, so counts and shares are approximate.", "A shell's centre is the mean energy of the middle 80% of its filled states, over all its element's atoms, and its marks are the means around their 10% and 90% points. Its count includes its share of the bonds, so a formally empty shell has one too.", "Energies are from the Fermi level, and states are counted down to −12 eV, or −17 for Tm 5d. A shell may have gaps between its marks, so its centre is a mean and needn't be a level. Weight in a distant band can pull a mark far out, and the centre too.", "Densities of states are of both spins, and are converged to about 5%, except beside narrow peaks and in dips. Those at the Fermi level are averaged over about 0.1 eV, so beside a steep edge they take in its tail.", "The rest of the states lies in shells that aren't named, such as most elements' outer s, or in no orbital, as between the atoms. Most metals' empty p shells aren't projected on, so their neighbours' counts and shares take in part of that weight.", "The d shell of Tm is wide enough to take in part of the neighbours' states, so its weight in the filled states and at the Fermi level can be too high.", "These states are calculated without spin–orbit coupling, which would split Au 5d.", "The remaining notes are on the crystal's structure and ground state.", "Tm is calculated as trivalent, with its 4f electrons held in the core, so their moment and levels are left out. Its PAW file is pslibrary's, regenerated with an added f projector that was set by agreement with VASP.", "The ground state's values with spin–orbit coupling are our DFT code's without it, plus the changes that VASP finds in r²SCAN, since our DFT code can't add it with our PAW files that hold 4f electrons in the core."], "values": {"filled_shells": {"Tm 5d": {"electrons_per_atom": 2.1, "centre_eV": -1.88, "lower_mark_eV": -5.3, "upper_mark_eV": -0.2}, "Au 5d": {"electrons_per_atom": 9.4, "centre_eV": -5.28, "lower_mark_eV": -5.6, "upper_mark_eV": -5.0}}, "states_at_the_fermi_level_per_eV_per_atom": 0.71, "mean_states_per_eV_per_atom_in_ranges_from_the_fermi_level": {"−1.5 to 0 eV": 0.71, "−0.3 to 0 eV": 0.88, "0 to 0.3 eV": 0.69, "0 to 1.5 eV": 0.8}, "shares_at_the_fermi_level_percent": {"Tm 5d": 76, "Au 5d": 3, "the rest": 21}, "states_at_the_fermi_level_per_eV_per_atom_of_its_element": {"Tm 5d": 0.81, "Au 5d": 0.067}}, "structure": {"cell": {"a": 6.98, "b": 4.869, "c": 8.729}, "sites": [["Tm", "4c", 0.0129, 0.25, 0.1753], ["Tm", "4c", 0.1473, 0.25, 0.5811], ["Au", "4c", 0.243, 0.25, 0.9026]], "relaxed_in": "r²SCAN", "starting_structure": "a calculated one from the Materials Project"}, "ground_state": {"method": "r²SCAN", "program": "our DFT code", "energy_above_hull_meV_per_atom": 0, "magnetic_order_without_4f_moments": "none"}, "notes_on_the_results": {"notes": ["Within 1.5 eV of the Fermi level the density of states, per eV and atom and averaged over about 0.1 eV, is highest (1.82) at +1.30 eV. Within 1.5 eV of the Fermi level it is lowest (0.19) at +0.65 eV."]}, "run_times": {"this_property": ["Our DFT code, r²SCAN single point with density of states (12 atoms, 140 k-points, 1,120-point k-mesh for the density of states): 47 s on 16 vCPUs (AMD EPYC)."]}}